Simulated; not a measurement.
{"formula": "Ba2CaCuCr2F14", "space_group": "C2/c", "property": "lattice thermal conductivity", "of": {"temperature_K": 300}, "method": {"name": "the phonons' Boltzmann equation with three-phonon, four-phonon and isotope scattering but none by spins, and wave-like tunnelling between branches, on forces from r²SCAN+U", "program": "The DFT code, phono3py 4.13 and FourPhonon 1.3, with our own scripts for the force constants", "known_error": "In our test of r²SCAN near 300 K on 44 crystals that are bonded in three dimensions, it lay typically 13% above single crystals' measured values and 50% above polycrystals', and one in ten was off by a factor of 2. None of those was a metal or a magnet, or held hydrogen."}, "notes": ["The conductivity is a mean over directions, for the perfect lattice as it is at 0 K, whether or not that survives to this temperature.", "The force constants were fitted to the forces in 70 randomly displaced supercells, with Born charges found by perturbation theory with PBEsol+U, on the crystal as relaxed in that, with a U of 2.8 eV on Cr and 7 eV on Cu.", "The forces are those of the ferrimagnetic state that was calculated, at 0 K. Heat that the spins carry is left out, and so is their scattering of phonons. That scattering would lower the lattice's part, above all where the spins are disordered. In our test at 300 K, MnF₂, MnO and MnTe, and NiO and Fe₂O₃ with a U, came out at 0.7 to 1.4 times their measured conductivities, but Cr₂O₃ at 3.4 times.", "The strongest bonds set the cubic forces' share, which says little of a loosely held atom.", "The carriers' medians are weighted by the heat that each mode carries, and that of the free path needn't be the product of the other two. These medians follow whichever modes still carry the heat, so more scattering can raise them.", "Branches are counted from the lowest at each wavevector.", "The phonons' mesh has 126 wavevectors, and a listed mode's share of the heat is that of all its equivalent wavevectors together. The modes nearest Γ also stand for the longer waves that the mesh misses, so their shares, and those of the lowest frequencies, depend on the mesh.", "Tunnelling between branches is in the conductivity, and is left out of the shares of the heat and of the medians.", "The heat capacity and the diffusivity too are the vibrations' alone.", "Wavevectors q are in the reciprocal axes of the conventional cell.", "The remaining notes are on the crystal's structure and ground state.", "r²SCAN+U can choose the wrong magnetic order, or give one to a crystal that really has none."], "caution": "Some of these results are doubtful; see the notes after them.", "structure": {"cell": {"a": 13.793, "b": 5.328, "c": 14.72, "beta": 91.5}, "sites": [["Ba", "8f", 0.1898, 0.4345, 0.1207], ["Ca", "4e", 0, 0.9203, 0.25], ["Cu", "4a", 0, 0, 0], ["Cr", "8f", 0.121, 0.4784, 0.3757], ["F", "8f", 0.0088, 0.4303, 0.6555], ["F", "8f", 0.0541, 0.0619, 0.1155], ["F", "8f", 0.0855, 0.2912, 0.4815], ["F", "8f", 0.1224, 0.2016, 0.2932], ["F", "8f", 0.134, 0.2335, 0.9535], ["F", "8f", 0.1596, 0.3054, 0.778], ["F", "8f", 0.2475, 0.0842, 0.5938]], "relaxed_in": "r²SCAN+U (U = 1 eV on Cr)", "starting_structure": "a measured one from the Crystallography Open Database"}, "values": {"conductivity_W_per_m_K": 1.2, "conductivity_by_axis_W_per_m_K": {"a": 1.1, "b": 1.5, "c": 1.2}, "isotopically_pure_conductivity_W_per_m_K": 1.2, "conductivity_in_100_nm_grains_W_per_m_K": 1.1, "conductivity_by_axis_within_one_100_nm_grain_W_per_m_K": {"a": 0.95, "b": 1.3, "c": 1.1}, "frequency_below_which_heat_is_carried_in_100_nm_grains_cm-1": {"50%": 46, "90%": 231}, "percent_of_heat_by_the_lowest_three_branches_in_100_nm_grains": 57, "lattice_thermal_diffusivity_mm2_per_s": 0.48, "isochoric_heat_capacity_MJ_per_m3_K": 2.6, "heat_carriers": {"median_free_path_nm": 13, "median_speed_km_per_s": 2.1, "median_lifetime_ps": 5.6, "percent_of_heat_capacity_that_carries_half_the_heat": 0.51}, "frequency_below_which_heat_is_carried_cm-1": {"50%": 42, "90%": 183}, "percent_of_heat_by_frequency_cm-1": {"0 to 50": 62, "50 to 100": 21, "100 to 150": 5, "150 to 200": 2, "200 to 250": 2, "250 to 300": 2, "300 to 350": 1, "350 to 400": 0, "over 400": 5}, "percent_of_heat_by_branch": {"1": 27, "2": 25, "3": 11, "4": 5, "5": 7, "6": 1, "7 to 120": 24}, "modes_that_carry_the_most_heat": [{"branch": 1, "at": "q = (1/3, 0, 0)", "equivalent_wavevectors": 2, "frequency_cm-1": 18, "speed_km_per_s": 2.3, "lifetime_ps": 28, "percent_of_heat": 3.9}, {"branch": 1, "at": "q = (0, 0, 1/3)", "equivalent_wavevectors": 2, "frequency_cm-1": 18, "speed_km_per_s": 2.3, "lifetime_ps": 27, "percent_of_heat": 3.8}, {"branch": 3, "at": "q = (0, 1/7, 0)", "equivalent_wavevectors": 2, "frequency_cm-1": 42, "speed_km_per_s": 4.4, "lifetime_ps": 6.2, "percent_of_heat": 3.7}, {"branch": 1, "at": "q = (0, 1/7, 0)", "equivalent_wavevectors": 2, "frequency_cm-1": 23, "speed_km_per_s": 2.5, "lifetime_ps": 16, "percent_of_heat": 3.1}, {"branch": 1, "at": "q = (1/3, 1/7, 0)", "equivalent_wavevectors": 4, "frequency_cm-1": 28, "speed_km_per_s": 2.1, "lifetime_ps": 14, "percent_of_heat": 3.0}, {"branch": 2, "at": "q = (0, 1/7, 1/3)", "equivalent_wavevectors": 4, "frequency_cm-1": 32, "speed_km_per_s": 2.6, "lifetime_ps": 8.9, "percent_of_heat": 3.0}, {"branch": 2, "at": "q = (0, 0, 1/3)", "equivalent_wavevectors": 2, "frequency_cm-1": 19, "speed_km_per_s": 2.5, "lifetime_ps": 18, "percent_of_heat": 2.9}, {"branch": 2, "at": "q = (1/3, 1/7, 0)", "equivalent_wavevectors": 4, "frequency_cm-1": 29, "speed_km_per_s": 2.3, "lifetime_ps": 10, "percent_of_heat": 2.7}], "heat_capacity_weighted_anharmonic_linewidth_percent_of_frequency": 3.8, "cubic_forces_at_classical_thermal_displacements_percent_of_harmonic": 19, "four_phonon_percent_of_heat_carrying_phonons_scattering": 14, "tunnelling_percent_of_conductivity": 34}, "ground_state": {"method": "r²SCAN+U", "program": "dft", "energy_above_hull_meV_per_atom": 0, "magnetic_order": "ferrimagnetic", "kind_of_order_is_decided_in_this_method": false}, "notes_on_the_results": {"notes": ["The conductivity would be 11% higher without four-phonon scattering, and unchanged in the relaxation-time approximation.", "Our own correction for the longest sound waves, which phono3py's mesh samples poorly, gives 13% of the conductivity.", "The grains' walls are taken to scatter every phonon. The conductivity in grains includes 0.43 W/(m K) of tunnelling, which was calculated again with the walls' scattering added to the modes' widths. The values by axis within one grain include tunnelling.", "Tunnelling isn't calculated again for the mean values without four-phonon scattering and with one isotope of each element, but is held at 0.43 W/(m K).", "By the fitted force constants, the lowest optical mode at Γ is 44 cm⁻¹, moving the atoms mostly along a, with 40% of its kinetic energy on F, 35% on Ba and 16% on Cu; and the lowest mode of the waves that double the cell, at q = (0, 0, 1/2), is 26 cm⁻¹, moving the atoms mostly along a, with 37% of its kinetic energy on Ba, 36% on F and 13% on Cr. Under 40 cm⁻¹ the fit can be off by tens of cm⁻¹, and can hide a weak instability. A mode can be low because its atoms are heavy, so these shares needn't show which atom is held most loosely.", "A separate calculation of its harmonic spectrum, by frozen waves, found no imaginary mode at its own wavevectors.", "The remaining notes are on the crystal's structure and ground state.", "The magnetic order is undecided, since the lowest states are too close to rank with confidence.", "The crystal has moments on Cu, which has no U, and in our tests on such compounds the gap in r²SCAN+U was typically a third of HSE06's."]}, "run_times": {"this_property": ["Drawing of randomly displaced supercells: 4 s on 4 vCPUs (AMD EPYC).", "r²SCAN+U single point, 74 runs (spin-polarised): from 35 s (200 atoms, 2 k-points) to 13 min (200 atoms, 12 k-points) on 16 vCPUs, summing to 3.3 h.", "PBEsol+U single point, 3 runs (40 atoms, spin-polarised): from 15 s (24 k-points) to 39 s (80 k-points) on 16 vCPUs (AMD EPYC), summing to 77 s.", "PBEsol+U search for the lowest filling of the orbitals (40 atoms, 9 k-points, spin-polarised, light settings): 90 s on 4 vCPUs (AMD EPYC).", "PBEsol+U relaxation (40 atoms, 24 k-points, spin-polarised, 5 steps): 39 s on 16 vCPUs (AMD EPYC).", "PBEsol+U single point with band energies, 2 runs (40 atoms, 80 k-points, spin-polarised): 59 s (bands at 45 k-points) and 82 s (bands at 53 k-points) on 16 vCPUs (AMD EPYC).", "PBEsol+U DFPT permittivity and Born charges with their ground state (40 atoms, 30 k-points, further k-points of its own for the field's response, spin-polarised): 3.9 min on 16 vCPUs (Intel Xeon).", "phono3py and FourPhonon, phonon Boltzmann transport with three-phonon scattering and randomly sampled four-phonon processes, after a fit of force constants to given forces (40 atoms, 126 three-phonon q-points): 17 min on 16 vCPUs (AMD EPYC).", "Together these used 60 vCPU-hours."]}}